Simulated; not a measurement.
{"formula": "La3Ni2Si2", "space_group": "Immm", "property": "relaxed structure and formation energy", "method": {"name": "r²SCAN", "program": "dft", "known_error": "On alloys and other crystals with few anions or none in our tests, it missed measured formation enthalpies by 0.05 eV per atom and volumes by 1.5% on average. Its competing phases and elements may have used any of our builds. Put on one zero, their energies agreed within 0.13 meV per atom in nine of ten, but about one magnetic run in fifty ended in another state."}, "notes": ["A learned potential took the relaxation's first steps, and DFT finished it. No distortion of lower symmetry was looked for, except any that an order of spins or orbitals brings, so the crystal may be unstable against one.", "The hull is built from a list of measured and predicted phases of these elements, in the same method. Most of those were relaxed by a learned potential and then loosely by DFT, which in a few left the potential's cell as it was.", "In our tests the cohesive energies of 22 transition metals missed by 0.4 eV per atom on average, and a compound carries its elements' errors in proportion.", "The states at the Fermi level are averaged over about 0.1 eV.", "A label such as La1 counts that element's sites, in the structure's order.", "The formation energy is relative to double hcp La, ferromagnetic fcc Ni and diamond Si.", "Our list of phases has no other structure of this formula, so none was compared."], "values": {"formation_energy_eV_per_atom": -0.63, "energy_above_hull_meV_per_atom": 48, "cohesive_energy_eV_per_atom": 4.98, "band_gap_eV": 0.0, "states_at_fermi_level_per_eV_per_atom": 0.79, "unenhanced_sommerfeld_coefficient_mJ_per_K2_per_mol_of_atoms": 1.86, "density_g_per_cm3": 6.06, "volume_Å3_per_atom": 23.11, "magnetic_order": "none", "dimensions_of_bonding": 3, "is_polar": false, "nearest_neighbours_Å": {"Ni–Si": 2.37, "La–Ni": 2.92, "La–Si": 3.15}, "neighbours": {"La1": "4 Si at 3.19 Å, 8 Ni at 3.27 Å and 4 La at 3.78 Å", "La2": "2 Ni at 2.92 Å, 5 Si (4 at 3.15 and 1 at 3.31 Å) and 6 La (2 at 3.78 and 4 at 3.92 Å)", "Ni": "2 Si at 2.37 Å, 1 Ni at 2.43 Å and 6 La (2 at 2.92 and 4 at 3.27 Å)", "Si": "2 Ni at 2.37 Å (125° apart) and 7 La (4 at 3.15, 2 at 3.19 and 1 at 3.31 Å)"}, "lowest_mixture_of_other_formulas": [{"formula": "La3Ni3Si2", "space_group": "Pnma", "share_of_atoms": 0.571, "formation_energy_eV_per_atom": -0.661, "structure_is_from": "Alexandria"}, {"formula": "La3NiSi2", "space_group": "Pnma", "share_of_atoms": 0.429, "formation_energy_eV_per_atom": -0.7, "structure_is_by_analogy": true}], "energy_above_that_mixture_meV_per_atom": 48}, "structure": {"cell": {"a": 4.203, "b": 4.391, "c": 17.53}, "sites": [["La", "2a", 0, 0, 0], ["La", "4j", 0.5, 0, 0.1793], ["Ni", "4i", 0, 0, 0.4306], ["Si", "4j", 0.5, 0, 0.368]], "relaxed_in": "r²SCAN", "before_relaxation": {"source": "a guess, made by putting other elements into another crystal's structure, and relaxing or resizing it with learned potentials", "space_group": "Immm", "cell": {"a": 4.221, "b": 4.306, "c": 17.715}, "sites": [["La", "2a", 0, 0, 0], ["La", "4j", 0.5, 0, 0.1788], ["Ni", "4i", 0, 0, 0.4305], ["Si", "4j", 0.5, 0, 0.3689]]}}, "notes_on_the_results": {"notes": ["The relaxed crystal is itself among the listed phases, one built by analogy with a form of Y₃Ni₂Si₂.", "No lower state came from starting with parallel or opposed spins."]}, "run_times": {"relaxation_and_ground_state": ["The learned potential PET-OMat, first guess at the structure, which DFT may not use (7 atoms): 9 s on 4 vCPUs (AMD EPYC).", "r²SCAN single point, 12 runs (7 atoms): from 13 s to 31 s (both of those: 200 k-points, spin-polarised, light settings) on 4 vCPUs, summing to 3.4 min.", "r²SCAN single point, 4 runs (14 atoms, 100 k-points, spin-polarised, light settings): 11 to 20 s each on 16 vCPUs, summing to 61 s.", "r²SCAN relaxation (7 atoms, 243 k-points, 6 steps): 9 s on 16 vCPUs (AMD EPYC).", "r²SCAN single point with band energies (7 atoms, 320 k-points, bands at 238 k-points): 17 s on 16 vCPUs (Intel Xeon).", "Together these used 38 vCPU-minutes."]}}